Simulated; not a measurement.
{"formula": "Nb6MnFe", "space_group": "I4/mmm", "property": "magnetic moments under pressure", "method": {"name": "r²SCAN, from cells of slightly less and more volume with the shape and atoms relaxed, at 0 K", "program": "dft", "known_error": "In our tests of r²SCAN on three strongly magnetic metals, the net moment's fall with pressure was within 12% of the measured one in two of them, but three times too small in YFe₂, and in 29 crystals whose d ln m/d ln V was 1 or more, another meta-GGA found no magnetic order in half, and typically differed by a factor of two in the rest."}, "notes": ["The remaining notes are on the crystal's structure and ground state.", "r²SCAN puts the magnetic metals Cr, Fe and Co too low in energy beside many of their compounds, so one that has been made can seem unstable, most of all where that element is among its competing phases.", "r²SCAN can give a metal moments that are too large, or that the real one lacks, and can choose the wrong order."], "values": {"log_moment_slope_with_log_volume": 2.66, "hydrostatic_bulk_modulus_GPa": 142}, "structure": {"cell": {"a": 4.568, "c": 12.764}, "sites": [["Nb", "4e", 0, 0, 0.2475], ["Nb", "8g", 0, 0.5, 0.1205], ["Mn", "2a", 0, 0, 0], ["Fe", "2b", 0, 0, 0.5]], "relaxed_in": "r²SCAN", "starting_structure": "a calculated one from the Alexandria database"}, "ground_state": {"method": "r²SCAN", "program": "dft", "energy_above_hull_meV_per_atom": 73, "magnetic_order": "antiferromagnetic"}, "notes_on_the_results": {"notes": ["With 2% less and more volume (steps of 0.02 in ln V), and the shape and atoms relaxed, in the same magnetic order, the pressure changes by +2.91 and −2.75 GPa, which is a bulk modulus of 142 GPa. Each 1% of volume changes a by 0.39% and c by 0.21%.", "The integral of the spin density's size, which is 1.03 μB per atom, changes by −5.75% when squeezed and by +4.87% when stretched, so d ln m/d ln V is 2.66."]}, "run_times": {"this_property": ["r²SCAN relaxation in a fixed cell, 5 runs (16 atoms, 324 k-points, spin-polarised): from 16 s to 30 s (both of those: 3 steps) on 16 vCPUs, summing to 2.0 min."]}}